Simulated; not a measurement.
{"formula": "TlCuOsO5", "space_group": "C2/c", "property": "relaxed structure and formation energy", "method": {"name": "r²SCAN+U (U = 3 eV on Cu)", "program": "our DFT code", "known_error": "On oxides, oxysalts and halides of mono- and divalent Cu in our tests, each left out of the fit of its elements' energies, it missed measured formation enthalpies by 0.02 eV per atom on average. Its competing phases and elements may have used any of our builds. Put on one zero, their energies agreed within 0.13 meV per atom in nine of ten, but about one magnetic run in fifty ended in another state."}, "notes": ["The values with spin–orbit coupling rest on a further run, with no atom moved and the spins started along c. All the others leave it out. In our tests on six compounds, our DFT code and VASP differed by 0.01 eV per atom on average in the coupling's effect on the formation energy.", "The hull is built from a list of measured and predicted phases of these elements, in the same method. Most of those were relaxed by a learned potential and then loosely by DFT, which in a few left the potential's cell as it was.", "The energies of the metals with a U, and of O₂, F₂ and Cl₂, each have a shift that is fitted to measured formation enthalpies.", "The states at the Fermi level are averaged over about 0.1 eV.", "A label such as O1 counts that element's sites, in the structure's order.", "The formation energy is relative to hcp Tl, Cu's fitted energy, hcp Os and O₂'s fitted energy.", "Our list of phases has no other structure of this formula, so none was compared.", "r²SCAN+U can choose the wrong magnetic order, or give one to a crystal that really has none."], "caution": "Some of these results are doubtful; see the notes after them.", "structure": {"cell": {"a": 7.293, "b": 9.449, "c": 7.353, "beta": 120.21}, "sites": [["Tl", "4e", 0, 0.3221, 0.25], ["Cu", "4e", 0, 0.6937, 0.25], ["Os", "4a", 0, 0, 0], ["O", "4e", 0, 0.0549, 0.25], ["O", "8f", 0.0813, 0.1895, 0.5924], ["O", "8f", 0.2191, 0.4544, 0.878]], "relaxed_in": "r²SCAN+U (U = 3 eV on Cu)", "before_relaxation": {"source": "a calculated one from the Alexandria database", "space_group": "C2/c", "cell": {"a": 7.191, "b": 9.492, "c": 7.458, "beta": 117.64}, "sites": [["Tl", "4e", 0, 0.3231, 0.25], ["Cu", "4e", 0, 0.6896, 0.25], ["Os", "4a", 0, 0, 0], ["O", "4e", 0, 0.0554, 0.25], ["O", "8f", 0.0745, 0.191, 0.5872], ["O", "8f", 0.2155, 0.4551, 0.8894]]}}, "values": {"formation_energy_eV_per_atom": -0.993, "energy_above_hull_meV_per_atom": 73, "band_gap_eV": 0.0, "states_at_fermi_level_per_eV_per_atom": 0.11, "unenhanced_sommerfeld_coefficient_mJ_per_K2_per_mol_of_atoms": 0.26, "density_g_per_cm3": 8.16, "volume_Å3_per_atom": 13.68, "magnetic_order": "antiferromagnetic", "kind_of_order_is_decided_in_this_method": true, "net_moment_μB_per_formula_unit": 0.0, "formation_energy_with_spin_orbit_eV_per_atom": -0.975, "band_gap_with_spin_orbit_eV": 0.0, "states_at_fermi_level_with_spin_orbit_per_eV_per_atom": 0.13, "dimensions_of_bonding": 3, "is_polar": false, "nearest_neighbours_Å": {"Os–O": 1.83, "Cu–O": 1.9, "Tl–O": 2.52}, "neighbours": {"Tl": "7 O at 2.52 to 2.67 Å", "Cu": "4 O (2 at 1.90 and 2 at 1.97 Å) [CuO₄, with angles of 90, 106, 109 and 123°]", "Os": "6 O (2 at 1.83, 2 at 1.90 and 2 at 1.91 Å) [OsO₆ octahedron, angles 86 to 94°]", "O1": "2 Os at 1.91 Å (148° apart) and 1 Tl at 2.52 Å", "O2": "1 Cu at 1.90 Å, 1 Os at 1.90 Å (Cu–O–Os 129°) and 2 Tl at 2.60 and 2.67 Å", "O3": "1 Os at 1.83 Å, 1 Cu at 1.97 Å (Os–O–Cu 147°) and 1 Tl at 2.53 Å"}, "shortest_distances_of_other_pairs_Å": {"Cu–Os": 3.43, "Tl–Cu": 3.51, "Tl–Os": 3.56, "Os–Os": 3.68, "Cu–Cu": 3.8, "Tl–Tl": 3.9}, "lowest_mixture_of_other_formulas": [{"formula": "Tl2OsO5", "space_group": "P6_3/m", "share_of_atoms": 0.4, "formation_energy_eV_per_atom": -1.111, "structure_is_by_analogy": true}, {"formula": "CuO", "space_group": "C2/c", "share_of_atoms": 0.25, "formation_energy_eV_per_atom": -0.813, "structure_is_from": "the Materials Project"}, {"formula": "TlOs2O6", "space_group": "R-3m", "share_of_atoms": 0.225, "formation_energy_eV_per_atom": -1.226, "structure_is_by_analogy": true}, {"formula": "OsO4", "space_group": "C2/c", "share_of_atoms": 0.125, "formation_energy_eV_per_atom": -1.141, "structure_is_from": "the Materials Project"}], "energy_above_that_mixture_meV_per_atom": 73}, "notes_on_the_results": {"notes": ["DFT reaches this structure both by itself and after a learned potential has taken the relaxation's first steps. No distortion of lower symmetry was looked for, except any that an order of spins or orbitals brings, so the crystal may be unstable against one.", "Through its 7 O, Tl shares edges with 2 Tl, 1 Cu and 4 Os, and corners with 4 Cu. Through its 4 O, Cu shares an edge with 1 Tl, and corners with 4 Tl and 4 Os. Through its 6 O, Os shares edges with 4 Tl, and corners with 4 Cu and 2 Os (Os–O–Os 148°).", "Occupations of the d shells' natural orbitals, out of 1 for each spin, with U = 3 eV on Cu: Cu, majority 0.99, 0.98 × 3, 0.96 and minority 0.99, 0.98 × 2, 0.97, 0.66.", "The electrons with a U may settle in several states, and this is the lowest that a search found in this cell.", "It has no gap, as the valence and conduction bands overlap, by at least 0.33 eV.", "With spin–orbit coupling it has no gap, as the valence and conduction bands overlap by at least 0.26 eV. Without it there is none, as they overlap by at least 0.33 eV. The two overlaps come from different k-points, so a change in them needn't all be the coupling's.", "The crystal comes out as a metal with its U, which suits insulators: a U favours moments, and an order of charges or orbitals that would open a gap can be missed."]}, "run_times": {"relaxation_and_ground_state": ["The learned potential PET-MAD, first guess at the structure, which DFT may not use (16 atoms): 11 s on 4 vCPUs (Intel Xeon).", "Our DFT code, r²SCAN+U single point, 9 runs (16 atoms): from 17 s (84 k-points, light settings) to 38 s (45 k-points, spin-polarised) on 4 vCPUs (Intel Xeon), summing to 3.9 min.", "Our DFT code, r²SCAN+U single point, 11 runs: from 6 s (16 atoms, 84 k-points, spin-polarised, light settings) to 87 s (16 atoms, 504 k-points, spin-polarised) on 16 vCPUs, summing to 5.4 min.", "Our DFT code, r²SCAN+U relaxation, 5 runs (16 atoms): from 25 s (175 k-points, 5 steps) to 2.1 min (175 k-points, spin-polarised, 9 steps) on 16 vCPUs (Intel Xeon), summing to 5.0 min.", "Our DFT code, r²SCAN+U search for the lowest filling of the orbitals, 2 runs (16 atoms, 18 k-points, spin-polarised, light settings): 83 s to 7.5 min each on 4 vCPUs (Intel Xeon).", "Our DFT code, r²SCAN+U single point with band energies, 3 runs (16 atoms, 504 k-points, spin-polarised): from 74 s (bands at 25 k-points) to 2.2 min (bands at 334 k-points) on 16 vCPUs (Intel Xeon), summing to 5.2 min.", "Our DFT code, r²SCAN+U single point with density of states (16 atoms, 84 k-points, 672-point k-mesh for the density of states, spin-polarised): 59 s on 16 vCPUs (Intel Xeon).", "Our DFT code, r²SCAN+U+SOC single point with density of states (16 atoms, 84 k-points, 672-point k-mesh for the density of states): 4.7 min on 16 vCPUs (Intel Xeon).", "Our DFT code, r²SCAN+U+SOC single point with band energies (16 atoms, 84 k-points, bands at 12 k-points): 72 s on 16 vCPUs (Intel Xeon).", "Together these used 6.9 vCPU-hours."]}}